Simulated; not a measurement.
{"formula": "CuInMo2O8", "space_group": "C2/c", "property": "Seebeck coefficient against doping and temperature", "of": {"carriers": "holes"}, "method": {"name": "Boltzmann equation at a constant relaxation time, on HSE06's bands with spin–orbit coupling, as our own script fitted them to its levels and r²SCAN's", "program": "The DFT code and BoltzTraP2 26.3.1", "known_error": "In our tests on 16 doped crystals with gaps under 1 eV in r²SCAN, it missed 66 measured coefficients by 20 μV/K in the median, and nine in ten by under 70."}, "notes": ["BoltzTraP2 interpolated the bands from 236 k-points that symmetry leaves distinct, and misses further points near the edges by about 1 meV.", "Each mass is that of one parabolic band with as many holes and the same conductivity or Seebeck coefficient. Those are of the holes alone, and count the undoped crystal's own among them.", "The values without an axis are for grains of all orientations side by side. In so low a symmetry the axes are the conductivity's principal ones, which are found anew at each doping and temperature.", "While one sign of carrier conducts, the coefficient depends on how the relaxation time changes with energy, and not on its length. The second set of values has scattering in proportion to the density of states, which in doped crystals missed measurements by more, nearly always falling short, and sometimes had the wrong sign.", "The highest power factor is sought among the dopings of 10¹⁷ to 10²¹ per cm³ that give the coefficient the carriers' own sign, and leave the Fermi level within 0.5 eV of the gap.", "Doping only moves the Fermi level in the static crystal's bands, which is crude at 10²¹ per cm³. Phonon drag and polarons are left out, and whether the crystal can be so doped or so heated isn't calculated.", "The remaining notes are on the crystal's structure and ground state.", "r²SCAN puts Cu's and Ag's filled d levels too high, so such a compound's gap is typically 0.8 to 1.5 eV too narrow, and can close."], "caution": "Some of these results are doubtful; see the notes after them.", "values": {"net_doping_per_cm3": [1e+18, 1e+19, 1e+20, 1e+21], "seebeck_coefficient_microvolt_per_K": {"300 K": [682, 483, 286, 98], "600 K": [742, 543, 345, 149], "900 K": [356, 569, 378, 181]}, "seebeck_coefficient_with_scattering_by_density_of_states_microvolt_per_K": {"300 K": [646, 448, 255, 83], "600 K": [717, 519, 321, 126], "900 K": [155, 540, 355, 158]}, "seebeck_coefficient_by_axis_microvolt_per_K": {"best conducting": {"300 K": [676, 478, 281, 91], "600 K": [734, 536, 338, 141], "900 K": [481, 567, 373, 176]}, "second": {"300 K": [703, 505, 309, 123], "600 K": [766, 568, 370, 171], "900 K": [454, 587, 394, 194]}, "third": {"300 K": [674, 476, 278, 80], "600 K": [724, 526, 328, 128], "900 K": [-231, 528, 364, 168]}}, "conductivity_over_relaxation_time_1e18_per_ohm_m_s": {"300 K": [0.01, 0.1, 0.98, 8.5], "600 K": [0.0079, 0.079, 0.78, 6.9], "900 K": [0.01, 0.063, 0.62, 5.6]}, "conductivity_over_relaxation_time_by_axis_1e18_per_ohm_m_s": {"best conducting": {"300 K": [0.021, 0.21, 2.0, 17], "600 K": [0.015, 0.15, 1.5, 13], "900 K": [0.017, 0.12, 1.2, 10]}, "second": {"300 K": [0.0063, 0.063, 0.63, 6.3], "600 K": [0.006, 0.06, 0.6, 5.9], "900 K": [0.0079, 0.054, 0.53, 5.1]}, "third": {"300 K": [0.0031, 0.031, 0.3, 2.4], "600 K": [0.0022, 0.022, 0.22, 1.8], "900 K": [0.0049, 0.017, 0.16, 1.4]}}, "undoped_seebeck_coefficient_microvolt_per_K": {"600 K": -329, "900 K": -253}, "undoped_seebeck_coefficient_with_scattering_by_density_of_states_microvolt_per_K": {"600 K": -614, "900 K": -416}, "undoped_seebeck_coefficient_by_axis_microvolt_per_K": {"best conducting": {"600 K": -84, "900 K": -114}, "second": {"600 K": -896, "900 K": -632}, "third": {"600 K": -17, "900 K": -42}}, "undoped_conductivity_over_relaxation_time_1e18_per_ohm_m_s": {"600 K": 0.00013, "900 K": 0.0091}, "undoped_conductivity_over_relaxation_time_by_axis_1e18_per_ohm_m_s": {"best conducting": {"600 K": 0.00019, "900 K": 0.013}, "second": {"600 K": 0.00013, "900 K": 0.0082}, "third": {"600 K": 8e-05, "900 K": 0.006}}, "undoped_carriers_of_each_sign_per_cm3": {"600 K": 5900000000000000.0, "900 K": 4.8e+17}, "fermi_level_below_the_valence_band_top_eV": {"300 K": [-0.15, -0.09, -0.02, 0.06], "600 K": [-0.34, -0.23, -0.1, 0.04], "900 K": [-0.55, -0.38, -0.2, 0.0]}, "conductivity_mass_in_electron_masses": {"300 K": [2.8, 2.8, 2.9, 3.3], "600 K": [3.6, 3.6, 3.6, 4.1], "900 K": [4.5, 4.5, 4.5, 5.0]}, "seebeck_mass_in_electron_masses": {"300 K": [4.3, 4.3, 4.2, 3.5], "600 K": [3.4, 3.4, 3.4, 3.0], "900 K": [3.0, 3.0, 2.9, 2.7]}, "highest_power_factor_over_relaxation_time_1e10_W_per_m_K2_s": {"300 K": 11, "600 K": 16, "900 K": 18}, "doping_at_that_power_factor_per_cm3": {"300 K": 4e+20, "600 K": 7e+20, "900 K": 9e+20}, "seebeck_coefficient_at_that_power_factor_microvolt_per_K": {"300 K": 174, "600 K": 184, "900 K": 191}, "gap_of_these_bands_eV": 1.18}, "structure": {"cell": {"a": 9.552, "b": 11.612, "c": 4.94, "beta": 91.05}, "sites": [["Cu", "4e", 0, 0.1559, 0.25], ["In", "4e", 0, 0.6571, 0.25], ["Mo", "8f", 0.2398, 0.0915, 0.7515], ["O", "8f", 0.1175, 0.1883, 0.5927], ["O", "8f", 0.1299, 0.3152, 0.1018], ["O", "8f", 0.1456, 0.4489, 0.5556], ["O", "8f", 0.1397, 0.0518, 0.0567]], "relaxed_in": "r²SCAN", "starting_structure": "a measured one from the Crystallography Open Database"}, "ground_state": {"method": "r²SCAN", "program": "dft", "energy_above_hull_meV_per_atom": 0, "magnetic_order": "none"}, "notes_on_the_results": {"notes": ["The bands are r²SCAN's, corrected by a fit to HSE06's own levels at 39 k-points. Near the edges the fit misses a point that is left out of it by about 8 meV, on average.", "The bands have a gap of 1.18 eV, against a gap of 0.53 eV in r²SCAN with spin–orbit coupling.", "Within 0.3 eV of their top, the valence bands have maxima at a point near k = (0.65, 0.02, −0.5) (2 valleys). Here k is in the reciprocal axes of the conventional cell. Valleys with a barrier of under 15 meV between them count as one.", "The undoped crystal's own electrons and holes change the coefficient by 10 μV/K or more up to 10¹⁸ per cm³ at 900 K, and the second set's often at heavier doping and lower temperature too. Those values hang on the gap, and on giving electrons and holes the same relaxation time.", "The undoped values hang on the gap, and the coefficient above all on the assumption that electrons and holes have the same relaxation time. At 600 K they hold only for a perfect crystal, since a real one's defects can outnumber so few carriers. At 600 K the coefficient can be tens of μV/K off, since the sums count no state over 18 kT from the Fermi level. At 300 K the gap is too wide for the sums to give them."]}, "run_times": {"this_property": ["r²SCAN+SOC single point with band energies, 8 runs (24 atoms, 72 k-points): from 24 s (bands at 9 k-points) to 46 s (bands at 58 k-points) on 16 vCPUs (AMD EPYC), summing to 5.0 min.", "Gaussian-process model of a hybrid's correction to the bands, 3 runs: 2 to 3 s each on 4 vCPUs (AMD EPYC), summing to 7 s.", "HSE06+SOC single point with band energies, 4 runs (24 atoms, 16 k-points, light settings): from 91 s (bands at 6 k-points) to 1.7 min (bands at 9 k-points) on 32 vCPUs (AMD EPYC), summing to 6.5 min.", "BoltzTraP2, band interpolation and Boltzmann transport (24 atoms, 12 bands, 236 irreducible k-points): 6 s on 4 vCPUs (AMD EPYC).", "BoltzTraP2, band interpolation and search for valleys (24 atoms, 12 bands, 236 irreducible k-points): 3 s on 4 vCPUs (AMD EPYC).", "Together these used 4.8 vCPU-hours."]}}